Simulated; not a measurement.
{"formula": "ZnGa2O4", "space_group": "Fd-3m", "property": "point defect", "of": {"defect": "Zn on Ga's site"}, "method": {"name": "HSE06 supercell at one k-point, with the atoms held where r²SCAN left them after a search in PBEsol, and corrected for its size", "program": "VASP 6.6.1, with our DFT code for the band gap and the permittivities, and pydefect 0.10.1 for the correction", "known_error": "This sort of defect wasn't checked systematically, but donors' levels deeper than 0.1 eV were 0.3 eV from measured ones on average, and anion vacancies' 0.5 eV; it binds localised holes less deeply than our study in r²SCAN, by up to 2 eV in the widest gaps."}, "notes": ["Charges from +1 to −1 were calculated, in a supercell of 84 atoms whose images lie 10.2 Å apart. There, at one mean-value k-point, away from Γ, VASP relaxed seven defect structures with PBEsol, and then, with r²SCAN, the best at each charge that the defect held. A relaxation stops, often at its first step in the second functional, once it is predicted to gain under 4 meV more in the first or 8 meV in the second, and that gain is counted. One that runs out of steps may have up to 50 meV left. The size correction (after Kumagai and Oba) uses a static permittivity of 10.5.", "Only the nearest neighbours are listed, so longer bonds may be left out.", "The remaining notes are on the crystal's structure and ground state.", "The gap in r²SCAN is typically 20 to 30% too narrow, by our tests."], "caution": "Some of these results are doubtful; see the notes after them.", "values": {"host_band_gap_eV": 4.4, "stable_charges": [0, -1], "further_charges_may_be_stable": true, "transition_levels": [{"charges": "0/-1", "above_valence_band_eV": 1.0, "below_conduction_band_eV": 3.4}]}, "structure": {"origin_choice": 2, "cell": {"a": 8.328}, "sites": [["Zn", "8a", 0.125, 0.125, 0.125], ["Ga", "16d", 0.5, 0.5, 0.5], ["O", "32e", 0.2616, 0.2616, 0.2616]], "relaxed_in": "r²SCAN", "starting_structure": "a calculated one from the Materials Project"}, "ground_state": {"method": "r²SCAN", "program": "our DFT code", "energy_above_hull_meV_per_atom": 0, "magnetic_order": "none"}, "notes_on_the_results": {"notes": ["VASP then ran HSE06 on three of the defect's structures and on the perfect cell, with the atoms held. Those are the states that were stable in r²SCAN or might become so, and the hybrid hasn't tested any other charge. The valence-band top is the perfect cell's highest level, moved by r²SCAN's step from its k-point to the true top, and the gap of 4.4 eV is HSE06's by our DFT code.", "As the Fermi level rises through the gap, the defect's charge goes from 0 to −1. (0/−1) lies 1.00 eV above the valence-band top and 3.40 eV below the conduction-band bottom. No positive state was found to be stable in the gap (but no starting structure put a second hole into the first one's distortion).", "Counting from the valence-band top, the study from r²SCAN's energies, in the same gap, has (0/−1) at 1.71 eV. That study's energy at a charge of 0 isn't plain r²SCAN's, whose self-interaction tends to spread a carrier. The trapped hole's energy is taken from its orbital, as calculated in the same structure without that carrier.", "At a charge of −1, it has 6 O at 2.09 Å, where Ga had 6 O at 1.99 Å. At a charge of 0, with one unpaired electron and 61% of the atoms' spin on two O and one Zn, it has 6 O at 2.02 to 2.06 Å, where Ga had 6 O at 1.99 Å.", "With self-interaction taken out, the study in r²SCAN traps a hole 1.71 eV from the valence-band top, at a charge of 0. Methods can differ by half an eV or more on such a carrier, even on one structure.", "At a charge of +1, r²SCAN's own state would be stable. It is left out, since this method can't put a further hole's energy on the same footing as the trapped first one's, so the defect may well turn positive.", "HSE06 often makes so wide a gap too narrow, by a few tenths of an eV or, in the widest, by over 2 eV, so levels may lie further from one edge or both than is given, and one just inside the true gap may be missed.", "The remaining notes are on the crystal's structure and ground state.", "Learned potentials relaxed some other structures of this formula and put them higher, and DFT didn't calculate them, so one may still be lower."]}, "run_times": {"this_property": ["Our DFT code, r²SCAN single point (14 atoms, 4×4×4 k-mesh): 5 s on 4 vCPUs (Intel Xeon Platinum 8259CL).", "Our DFT code, HSE06 single point with band energies (14 atoms, 4×4×4 k-mesh, bands at 1 k-point): 22 s on 16 vCPUs (AMD EPYC).", "Our DFT code, r²SCAN single point with band energies (14 atoms, 5×5×5 k-mesh, bands at 4 k-points): 6 s on 4 vCPUs (AMD EPYC).", "Our DFT code, r²SCAN DFPT Γ-point phonons, permittivity and Born charges with their ground state (14 atoms, 4×4×4 k-mesh, 4×4×4 k-mesh for the density and further k-points of its own for the field's response): 13 s on 16 vCPUs (AMD EPYC).", "pydefect, finite-size charge corrections, 14 runs: 2 s each on 4 vCPUs, summing to 28 s.", "Its runs, timed or not, include those on the perfect crystal, and the semilocal search for the defect's structures."]}}